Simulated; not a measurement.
{"formula": "CaAu2Sn", "space_group": "P6_3/mmc", "property": "relaxed structure and formation energy", "method": {"name": "r²SCAN", "program": "dft", "known_error": "On alloys and other crystals with few anions or none in our tests, it missed measured formation enthalpies by 0.05 eV per atom and volumes by 1.5% on average. Its competing phases and elements may have used any of our builds. Put on one zero, their energies agreed within 0.13 meV per atom in nine of ten, but about one magnetic run in fifty ended in another state."}, "notes": ["A learned potential took the relaxation's first steps, and DFT finished it. No distortion of lower symmetry was looked for, except any that an order of spins or orbitals brings, so the crystal may be unstable against one.", "The values with spin–orbit coupling rest on a further run, with no atom moved. All the others leave it out.", "The hull is built from a list of measured and predicted phases of these elements, in the same method. Most of those were relaxed by a learned potential and then loosely by DFT, which in a few left the potential's cell as it was.", "In our tests the cohesive energies of 22 transition metals missed by 0.4 eV per atom on average, and a compound carries its elements' errors in proportion.", "The states at the Fermi level are averaged over about 0.1 eV.", "The formation energy is relative to fcc Ca, fcc Au and grey Sn.", "r²SCAN puts grey tin, the reference for Sn, about 0.1 eV per atom too far below white tin, the metal (against the real difference in Mehl et al., arXiv:2010.07168). So a metal's formation energy can be about 0.1 eV too high for each Sn atom, as our fit to measured intermetallics also finds, with a wide scatter. That changes its energy above the hull only where elemental Sn is a competing phase."], "caution": "Some of these results are doubtful; see the notes after them.", "structure": {"cell": {"a": 4.731, "c": 9.275}, "sites": [["Ca", "2c", "1/3", "2/3", 0.25], ["Au", "4f", "1/3", "2/3", 0.594], ["Sn", "2a", 0, 0, 0]], "relaxed_in": "r²SCAN", "before_relaxation": {"source": "a calculated one from the Alexandria database", "space_group": "P6_3/mmc", "cell": {"a": 4.792, "c": 9.299}, "sites": [["Ca", "2c", "1/3", "2/3", 0.25], ["Au", "4f", "1/3", "2/3", 0.5941], ["Sn", "2a", 0, 0, 0]]}}, "values": {"formation_energy_eV_per_atom": -0.618, "energy_above_hull_meV_per_atom": 20, "cohesive_energy_eV_per_atom": 3.67, "band_gap_eV": 0.0, "states_at_fermi_level_per_eV_per_atom": 0.46, "unenhanced_sommerfeld_coefficient_mJ_per_K2_per_mol_of_atoms": 1.09, "density_g_per_cm3": 10.21, "volume_Å3_per_atom": 22.48, "magnetic_order": "none", "formation_energy_with_spin_orbit_eV_per_atom": -0.619, "band_gap_with_spin_orbit_eV": 0.0, "states_at_fermi_level_with_spin_orbit_per_eV_per_atom": 0.47, "dimensions_of_bonding": 3, "is_polar": false, "nearest_neighbours_Å": {"Au–Sn": 2.87, "Ca–Au": 3.09}, "neighbours": {"Ca": "8 Au (6 at 3.09 and 2 at 3.19 Å) and 6 Sn at 3.58 Å", "Au": "3 Sn at 2.87 Å, 4 Au (1 at 2.89 and 3 at 3.24 Å) and 4 Ca (3 at 3.09 and 1 at 3.19 Å)", "Sn": "6 Au at 2.87 Å and 6 Ca at 3.58 Å"}, "lowest_mixture_of_other_formulas": [{"formula": "Ca4Au10Sn3", "space_group": "Cmce", "share_of_atoms": 0.607, "formation_energy_eV_per_atom": -0.61, "structure_is_by_analogy": true}, {"formula": "CaAuSn", "space_group": "Pnma", "share_of_atoms": 0.321, "formation_energy_eV_per_atom": -0.802, "structure_is_from": "the Materials Project"}, {"formula": "AuSn", "space_group": "P6_3/mmc", "share_of_atoms": 0.071, "formation_energy_eV_per_atom": -0.13, "structure_is_from": "the Materials Project"}], "energy_above_that_mixture_meV_per_atom": 20}, "notes_on_the_results": {"notes": ["Learned potentials relaxed some other structures of this formula and put them higher, and DFT didn't calculate them, so one may still be lower. The nearest is in space group Fm-3m, and is estimated to lie about 45 meV per atom higher.", "The relaxed crystal is itself among the listed phases, one from Alexandria.", "No lower state came from starting with parallel or opposed spins."]}, "run_times": {"relaxation_and_ground_state": ["The learned potential PET-MAD, first guess at the structure, which DFT may not use (8 atoms): 14 s on 4 vCPUs (AMD EPYC).", "r²SCAN single point, 8 runs: from 7 s (8 atoms, 256 k-points, light settings) to 38 s (16 atoms, 128 k-points, spin-polarised, light settings) on 4 vCPUs (AMD EPYC), summing to 2.0 min.", "r²SCAN single point, 2 runs (16 atoms, 128 k-points, spin-polarised, light settings): 19 s each on 16 vCPUs (AMD EPYC).", "r²SCAN relaxation (8 atoms, 256 k-points, 6 steps): 15 s on 4 vCPUs (AMD EPYC).", "r²SCAN single point with band energies (8 atoms, 405 k-points, bands at 114 k-points): 22 s on 4 vCPUs (AMD EPYC).", "r²SCAN single point with density of states (8 atoms, 144 k-points, 1,152-point k-mesh for the density of states): 15 s on 4 vCPUs (AMD EPYC).", "r²SCAN+SOC single point with density of states (8 atoms, 144 k-points, 1,152-point k-mesh for the density of states): 20 s on 16 vCPUs (AMD EPYC).", "Together these used 28 vCPU-minutes."]}}